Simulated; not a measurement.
{"title": "Re dissolved in β-W", "series": ["Guests in β-W, on the host's site", "Re in elemental metals, on the host's site"], "method": "Plane-wave PAW DFT in our DFT code, in a neutral periodic cell of the ideal crystal, of fixed size, at 0 K, with no zero-point energy or spin–orbit coupling. The learned potential PET-OMat-S 1.0 proposed starting structures, and gives none of the values. r²SCAN relaxed them with quicker settings: a 2×2×2 k-mesh, a smearing of 0.2 eV, coarser grids, larger cores for a host's late metals, and plane waves that fade out around 390 eV. r²SCAN's energies are single points at those structures, on a 5×5×5 mesh (interpolated from a coarser one) with that cutoff at 450 eV and a search for lower electronic and magnetic states, and are extrapolated from a smearing of 0.1 eV to none. PBEsol, RPBE and optB86b-vdW gave single points on the coarse mesh, with spin only where r²SCAN has moments and with those structures stretched to each one's own lattice, and take r²SCAN's correction for the mesh.", "definitions": "A solution energy is that of putting one guest atom in the crystal, and is positive where that costs energy. The guest comes from hexagonal close-packed Re. A removed host atom joins the host. A relaxation volume is by how much the defect would swell a free crystal, from the cell's pressure. The strain energy is roughly what that swelling would take off the solution energy, and hasn't been taken off. A route's highest saddle includes the making of any vacancy, and so is its activation energy in equilibrium, along its easiest direction. Routes and sites that aren't listed aren't compared, and may be lower.", "known_errors": "These solution energies haven't been checked against measurements. In metals, solutes' activation energies by vacancies were on average 6% off the measured ones, and their differences 74%. That misses our mark for the differences. In tests, a final mesh 1.6 times as dense moved 9 solution energies by 0.03 eV on average (0.9% of their size, and 0.06 eV at most). Cells of twice the size moved 15 solution energies by 0.05 eV on average (1.4% of their size, and 0.19 eV at most). VASP in our DFT code's place moved 9 solution energies by 0.01 eV on average (0.3% of their size, and 0.03 eV at most).", "host": {"name": "β-W", "structure": "A15 (the β phase)", "space_group": "Pm-3n (223)", "r²SCAN lattice constants, Å": [5.054, 5.054, 5.054], "r²SCAN bulk modulus, GPa": 314, "supercell": "128 sites, at least 14.29 Å from their images"}, "sites": {"on the W site": {"solution energy, eV": {"r²SCAN": -0.3, "PBEsol": -0.25, "RPBE": -0.24, "optB86b-vdW": -0.23}, "agreement": "r²SCAN, PBEsol, RPBE and optB86b-vdW put it from -0.30 to -0.23 eV, a spread of 23% of r²SCAN's value.", "in r²SCAN": {"guest's nearest atoms' distances, Å": {"W": [2.81, 2.81, 2.81, 2.81, 2.82, 2.82, 2.82, 2.82, 2.82, 2.82, 2.82, 2.82]}, "guest's Bader charge, e": -0.97, "guest's Bader volume, Å³": 18.3, "guest's moment, μB": 0.0, "relaxation volume, Å³": -1.5, "those distances in the perfect crystal, Å": {"W": [2.83, 2.83, 2.83, 2.83, 2.83, 2.83, 2.83, 2.83, 2.83, 2.83, 2.83, 2.83]}, "guest's distance from the site, Å": 0.0, "largest move of a host atom, Å": 0.01, "strain energy of the fixed cell, eV": 0.0, "atoms around the guest (x y z from it, Å)": "W -1.26 0.00 -2.52; W -1.26 0.00 2.52; W 1.26 0.00 -2.52; W 1.26 0.00 2.52; W 0.00 -2.52 1.26; W 0.00 -2.52 -1.26; W 0.00 2.52 -1.26; W 0.00 2.52 1.26; W -2.52 -1.26 0.00; W 2.52 -1.26 0.00; W -2.52 1.26 0.00; W 2.52 1.26 0.00", "each Wyckoff site's energy over the lowest, with the quicker settings, eV": [["2a", 0.0], ["6c", 0.37]]}}}, "compared": {"each route's highest saddle over the guest on its lowest site, eV": {"by vacancies": {"r²SCAN": 6.91, "PBEsol": 6.74, "RPBE": 6.38, "optB86b-vdW": 6.5}}}, "run_times": ["r²SCAN relaxation of the perfect supercell, in our DFT code (128 atoms): 149 s on 16 vCPUs (AMD EPYC).", "r²SCAN single points at the full cutoff, on the fine mesh with a search for lower electronic states, and on the coarse mesh, in our DFT code (128 atoms): 1,072 s on 16 vCPUs (AMD EPYC).", "single points in PBEsol, RPBE, optB86b-vdW, in our DFT code (128 atoms): 197 s on 8 vCPUs (AMD EPYC).", "relaxations of a reference crystal or molecule in each functional, in our DFT code, 6 runs (1 to 8 atoms): 5 to 18 s each on 8 vCPUs (AMD EPYC).", "a search for single sites' forms with the learned potential PET-OMat-S 1.0, which only proposes structures (128 atoms): 83 s on 4 vCPUs (AMD EPYC).", "r²SCAN relaxations of one site, in our DFT code (128 atoms): 922 s on 8 vCPUs (AMD EPYC 9755).", "r²SCAN single points at the full cutoff, on the fine mesh with a search for lower electronic states, and on the coarse mesh, in our DFT code (128 atoms): 45 s on one H100.", "single points in PBEsol, RPBE, optB86b-vdW, in our DFT code (128 atoms): 13 s on one H100."]}